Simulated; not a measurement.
{"formula": "Tl2Te3O7", "space_group": "P-1", "property": "relaxed structure and formation energy", "method": {"name": "r²SCAN", "program": "our DFT code", "known_error": "On oxides and halides in our tests, it missed measured formation enthalpies by 0.07 eV per atom and volumes by 1% on average. Its competing phases and elements may have used one too. Put on one zero, their energies agreed within 0.13 meV per atom in nine of ten, but about one magnetic run in fifty ended in another state."}, "notes": ["A learned potential took the relaxation's first steps, and DFT finished it. No distortion of lower symmetry was looked for, except any that an order of spins or orbitals brings, so the crystal may be unstable against one.", "The values with spin–orbit coupling rest on a further run, with no atom moved. All the others leave it out. In our tests on six compounds, our DFT code and VASP differed by 0.01 eV per atom on average in the coupling's effect on the formation energy.", "The hull is built from a list of measured and predicted phases of these elements, in the same method. Most of those were relaxed by a learned potential and then loosely by DFT, which in a few left the potential's cell as it was.", "Without spin–orbit coupling, which lowers free atoms of Tl, Pb, Bi and Po, the cohesive energy is too high.", "A label such as Tl1 counts that element's sites, in the structure's order.", "The formation energy is relative to hcp Tl, trigonal Te and O₂ molecules.", "Our list of phases has no other structure of this formula, so none was compared.", "The gap in r²SCAN is typically 20 to 30% too narrow, by our tests."], "values": {"formation_energy_eV_per_atom": -1.041, "energy_above_hull_meV_per_atom": 0, "cohesive_energy_eV_per_atom": 3.61, "band_gap_eV": 3.09, "gap_is_direct": false, "least_direct_gap_eV": 3.17, "density_g_per_cm3": 6.77, "volume_Å3_per_atom": 18.47, "magnetic_order": "none", "formation_energy_with_spin_orbit_eV_per_atom": -1.001, "band_gap_with_spin_orbit_eV": 3.0, "least_direct_gap_with_spin_orbit_eV": 3.08, "dimensions_of_bonding": 3, "is_polar": false, "nearest_neighbours_Å": {"Te–O": 1.84, "Tl–O": 2.48}, "neighbours": {"Tl1": "4 O at 2.48 to 2.83 Å [TlO₄, all to one side, with angles of 67 to 136°; 1 more O at 3.15 Å]", "Tl2": "4 O at 2.50 to 2.90 Å [TlO₄, all to one side, with angles of 60 to 146°; 1 more O at 3.31 Å]", "Te1": "3 O (1 at 1.85 and 2 at 1.91 Å) [TeO₃ trigonal pyramid]", "Te2 and Te3": "4 O at 1.84 to 2.20 Å", "O1 and O6": "2 Te (1 at 1.91 to 1.92 and 1 at 2.15 to 2.20 Å) (104 to 128° apart)", "O2": "1 Te at 1.84 Å and 3 Tl (1 at 2.50, 1 at 2.77 and 1 at 2.83 Å)", "O3 and O4": "1 Te at 1.85 Å and 2 Tl at 2.48 to 2.71 Å", "O5": "2 Te at 1.94 and 2.04 Å (125° apart)", "O7": "2 Te at 1.91 and 2.14 Å (128° apart) and 1 Tl at 2.90 Å"}, "shortest_distances_of_other_pairs_Å": {"Tl–Tl": 3.63}, "lowest_mixture_of_other_formulas": [{"formula": "Tl2Te2O5", "space_group": "P2_1/c", "share_of_atoms": 0.75, "formation_energy_eV_per_atom": -1.035, "structure_is_from": "the Materials Project"}, {"formula": "TeO2", "space_group": "P4_32_12", "share_of_atoms": 0.25, "formation_energy_eV_per_atom": -1.056, "structure_is_from": "the Materials Project"}], "energy_above_that_mixture_meV_per_atom": -1}, "structure": {"cell": {"a": 6.881, "b": 7.507, "c": 10.036, "alpha": 92.34, "beta": 108.75, "gamma": 113.09}, "sites": [["Tl", "2i", 0.1132, 0.3522, 0.1719], ["Tl", "2i", 0.2964, 0.5448, 0.5661], ["Te", "2i", 0.1309, 0.8529, 0.232], ["Te", "2i", 0.264, 0.0134, 0.6638], ["Te", "2i", 0.4882, 0.7104, 0.9843], ["O", "2i", 0.0517, 0.9691, 0.3669], ["O", "2i", 0.1081, 0.7431, 0.6294], ["O", "2i", 0.1544, 0.647, 0.32], ["O", "2i", 0.2354, 0.6543, 0.032], ["O", "2i", 0.3242, 0.0334, 0.8673], ["O", "2i", 0.349, 0.4009, 0.8782], ["O", "2i", 0.4428, 0.0379, 0.3097]], "relaxed_in": "r²SCAN", "before_relaxation": {"source": "a calculated one from the Materials Project", "space_group": "P-1", "cell": {"a": 6.859, "b": 7.465, "c": 9.996, "alpha": 92.36, "beta": 108.93, "gamma": 112.87}, "sites": [["Tl", "2i", 0.1159, 0.3518, 0.1727], ["Tl", "2i", 0.2967, 0.5401, 0.5665], ["Te", "2i", 0.1316, 0.8546, 0.2313], ["Te", "2i", 0.2635, 0.0118, 0.6632], ["Te", "2i", 0.4876, 0.7111, 0.9836], ["O", "2i", 0.0532, 0.9702, 0.368], ["O", "2i", 0.1074, 0.7404, 0.6298], ["O", "2i", 0.1593, 0.6493, 0.3205], ["O", "2i", 0.2359, 0.6556, 0.0332], ["O", "2i", 0.3233, 0.0318, 0.8677], ["O", "2i", 0.3479, 0.4002, 0.8779], ["O", "2i", 0.4437, 0.0414, 0.3094]]}}, "notes_on_the_results": {"notes": ["Through its 4 O, Tl1 shares edges with 2 Tl, and corners with 1 Tl (Tl–O–Tl 122°) and 4 Te. Through its 4 O, Tl2 shares edges with 2 Tl and 1 Te, and corners with 1 Tl (Tl–O–Tl 122°) and 3 Te. Through its 3 O, Te1 shares corners with 3 Tl and 2 Te (Te–O–Te 128°). Through its 4 O, Te2 shares an edge with 1 Tl, and corners with 2 Tl and 3 Te (Te–O–Te 125 to 128°). Through its 4 O, Te3 shares an edge with 1 Te, and corners with 2 Tl and 1 Te (Te–O–Te 125°).", "The relaxed crystal is itself among the listed phases, one from the Materials Project, and the Materials Project or the COD lists a sample in its space group.", "No moments survive from a start with parallel spins.", "The band gap is indirect, from a point near k = (−0.64, 0.3, 0.16) to the zone-boundary point k = (0.5, 0, 0). At their nearest, the two edges' k-points lie 0.27 Å⁻¹ apart. The least direct gap lies at the zone-boundary point k = (0.5, 0, 0). Here k is in the reciprocal axes of the conventional cell."]}, "run_times": {"relaxation_and_ground_state": ["The learned potential PET-MAD, first guess at the structure, which DFT may not use (24 atoms): 16 s on 4 vCPUs (AMD EPYC).", "Our DFT code, r²SCAN single point (24 atoms, 24 k-points, spin-polarised): 17 s on 16 vCPUs (AMD EPYC).", "Our DFT code, r²SCAN single point (24 atoms, 18 k-points): 15 s on 4 vCPUs (AMD EPYC).", "Our DFT code, r²SCAN relaxation, 2 runs (24 atoms): 28 s (24 k-points, 11 steps) and 29 s (108 k-points, 2 steps) on 16 vCPUs (AMD EPYC).", "Our DFT code, r²SCAN single point with band energies, 2 runs (24 atoms, 24 k-points): 14 s (bands at 22 k-points) and 21 s (bands at 91 k-points) on 16 vCPUs (AMD EPYC).", "Our DFT code, r²SCAN+SOC single point with band energies (24 atoms, 18 k-points, bands at 11 k-points): 21 s on 16 vCPUs (AMD EPYC).", "Together these used 37 vCPU-minutes."]}}